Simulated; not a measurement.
{"material": "perovskite LaLuO₃, as a (111) film at 0% biaxial strain", "wanted": "its permittivity, soft modes and gap, as a capacitor's dielectric", "series": ["perovskite LaMO₃, as a (111) film at 0% biaxial strain: M changes", "perovskite LaLuO₃, as a (hkl) film at 0% biaxial strain: the film's plane changes", "perovskite LaLuO₃, as a (111) film under biaxial strain: the strain changes"], "method": "Plane-wave PAW DFT in VASP 6.6.1 (a patched build, r10), at 0 K and without spin, in a neutral periodic cell, La₄Lu₄O₁₂. It has a cutoff of 600 eV, mostly the GW potentials, a correction for Pulay stress, and 16 k-points, moved a quarter of a step off Γ. The 4f shell of Lu is held in the core. The learned potential PET-MAD searched for distortions from 33 shaken starts, and PBEsol relaxed its lowest 2 minima and went on from the lowest. Each functional relaxed the atoms and the lattice itself, and went on downhill wherever a vibration at Γ was unstable, alone or with a strain, whose stiffness was taken from the learned potential. So only distortions with this cell's period were tried. The film is a bulk cell with no surfaces, which can stretch and shear out of its plane. Its strain is counted from the stress-free cell's lattice in the same functional, made cubic at its own volume, and is positive in tension. Force constants are by central differences: along all 57 directions in PBEsol, and along the soft and polar ones (11 in r²SCAN+rVV10 and 11 in the LDA) in the others, with PBEsol's between the rest. Optical permittivities and Born charges are by perturbation theory, which VASP doesn't have for meta-GGAs. So each permittivity that is labelled r²SCAN+rVV10 has that functional's structure and forces, but PBEsol's optical part and Born charges on that structure. For fields of 1 MV/cm, the atoms are relaxed at fixed strain under the field's forces on their zero-field Born charges, with the symmetry that the field leaves. Gaps are on a finer mesh through Γ. A hybrid's is for the r²SCAN+rVV10 structure, as PBEsol's gap there plus the hybrid's change from it on a coarse mesh. The dielectric-dependent hybrid is PBE0 with its share of exact exchange set to 1 over PBEsol's mean optical permittivity there.", "definitions": "Permittivities are relative and at fixed strain, for one domain with classical ions at 0 K, and have no part from moving walls, hopping defects or carriers. a, b and c are the conventional axes of the ideal perovskite structure, as this cell deforms them. Where it shears them, values along a, b and c are along the three perpendicular directions that lie nearest to them. A mean is a third of the trace. A numerical range is for every force constant being 0.1 eV/Å² stiffer or softer, and a permittivity is given as over a value where a direction that carries a dipole is too flat to resolve. The permittivity between two fields is the change in electric displacement over the change in field, each applied to the relaxed cell. An axis's soft mode is the lowest transverse vibration that gives at least a tenth of the ions' permittivity along it, or else the one that gives most. Where several give about a tenth, a slight change in the forces can change which that is. Even with no strain, a film's plane can split equal vibrations, and so their share. Vibrations within 5 per cm of each other count as one. A negative frequency is an imaginary one. A polar distortion is one that allows a polarisation which the ions on their ideal sites wouldn't, and may be only a dopant's off-centring. Shifts are from the nearest ideal sites, less the anions' mean shift. Their polarisation has no part from the electrons, and includes that of the atoms that move around a dopant or vacancy, which isn't ferroelectricity. Space groups hold within 0.012 Å, and coordinations are Hoppe's effective ones. A cell's framework is the bonds of the cations on Lu's sites, up to 1.3 times each one's mean length. The cell counts as its phase while it keeps most of the ideal framework's bonds, gains few others, and keeps roughly its shape, so it may be tilted, distorted, or rebuilt around a dopant.", "known_errors": ["Against measurements, where the first method is judged by marks that were set beforehand. In these checks alone, a cell with any polar distortion counts as having a 1/ε of 0, since none of the measured crystals is ferroelectric.", "1/ε of zirconates, hafnates, scandates and like perovskites at room temperature, in r²SCAN+rVV10, PBEsol and the LDA: 22 values are off by a mean 10%, 13% and 11%, or with signs −2.5%, −8% and −2.3% (mark 20%). That passes.", "1/ε between undoped oxides or their axes, in r²SCAN+rVV10, PBEsol and the LDA: 20 changes are off by 23%, 24% and 26% of their mean size (mark 50%); the sign is right in 20, 20 and 20 of 20 (mark 80%). That passes. Scored again afterwards, with each polar cell's own permittivity: 20 changes are off by 24%, 26% and 26% of their mean size; the sign is right in 20, 19 and 20 of 20.", "Anatase's soft mode under strain, with no measurement on strained rutile, in r²SCAN+rVV10, PBEsol and the LDA: 3 changes are off by 113%, 121% and 62% of their mean size (mark 50%); the sign is right in 3, 3 and 3 of 3 (mark 100%). That misses.", "The permittivity in a field has no check against measurements for such oxides.", "Undoped oxides' soft modes at room temperature, in r²SCAN+rVV10, PBEsol and the LDA: 11 values are off by a mean 17%, 27% and 15%, or with signs −14%, −27% and −9% (mark 15%). That misses.", "Lattice constants from rutile to RuO₂, IrO₂ and SnO₂, in r²SCAN+rVV10, PBEsol and the LDA: 6 changes are off by 10%, 17% and 16% of their mean size (mark 20%); the sign is right in 6, 6 and 6 of 6 (mark 100%). That passes.", "Undoped oxides' lattice constants at room temperature, in r²SCAN+rVV10, PBEsol and the LDA: 12 values are off by a mean 0.2%, 0.3% and 1.2%, or with signs −0.2%, −0.3% and −1.2% (mark 0.5%). That passes.", "Undoped oxides' optical permittivity, which for the first method is PBEsol's on its structure, in r²SCAN+rVV10, PBEsol and the LDA: 7 values are off by a mean 15%, 16% and 15%, or with signs 15%, 16% and 15% (mark 10%). That misses.", "Undoped oxides' gaps, mostly optical ones, in HSE06, the dielectric-dependent hybrid, r²SCAN+rVV10, PBEsol and the LDA: 18 values are off by a mean 8%, 6%, 29%, 42% and 40%, or with signs −2.6%, 3.0%, −29%, −42% and −40% (mark 10%); 11 changes are off by 38%, 20%, 38%, 48% and 43% of their mean size (mark 50%); the sign is right in 10, 11, 10, 9 and 10 of 11 (mark 80%). That passes.", "A ferroelectric cell's permittivity is that of one frozen domain. So a dopant or strain that makes it more polar can lower it here, and yet raise it at room temperature, by bringing the Curie point nearer. No such permittivity has a check against measurements.", "A finer k-mesh moved a soft mode's force constant by up to 0.1 eV/Å² in rutile, anatase and SrTiO₃, which is about 3% of a permittivity of 100, and 30% of one of 1,000. Equivalent axes can differ by as much. Four cases were repeated whole on finer meshes, which moved their gaps by under 1%.", "In the first 63 repeats in Quantum ESPRESSO, with other potentials, PBEsol's 1/ε differed by a median 3%. Soft crystals differed more: KTaO₃'s permittivity was about 330 here and 2,500 there, and BaO's 109 and 75.", "The learned potential slightly favours polar forms. Of the first 135 cells that were searched again from another seed, two ended lower, by 1 and 4 meV per formula unit. "], "static_permittivity_normal_to_the_film": {"r²SCAN+rVV10": 30.5, "PBEsol": 32.3, "LDA": 30.6}, "static_permittivity_along_a_b_c": {"r²SCAN+rVV10": [27.2, 27.2, 34.3], "PBEsol": [28.0, 28.0, 37.6], "LDA": [26.6, 26.6, 35.7]}, "mean_static_permittivity": {"r²SCAN+rVV10": 29.6, "PBEsol": 31.2, "LDA": 29.6}, "principal_static_permittivities": {"r²SCAN+rVV10": [25.8, 28.6, 34.3], "PBEsol": [26.4, 29.6, 37.6], "LDA": [25.2, 28.0, 35.7]}, "optical_permittivity_along_a_b_c": {"PBEsol on the r²SCAN+rVV10 structure": [4.71, 4.71, 4.53], "PBEsol": [4.72, 4.72, 4.51], "LDA": [4.74, 4.74, 4.53]}, "normal to the film": {"static_permittivity's_numerical_range": {"r²SCAN+rVV10": [29.4, 31.7], "PBEsol": [30.9, 33.9], "LDA": [29.5, 32.0]}, "permittivity_between_fields_of_±1_MV_per_cm": {"r²SCAN+rVV10": 30.7, "PBEsol": 32.2, "LDA": 30.7}, "polarisation_gained_in_each_field_uC_per_cm2": {"r²SCAN+rVV10": [2.63, 2.63], "PBEsol": [2.77, 2.77], "LDA": [2.63, 2.63]}, "energy_stored_in_each_field_J_per_cm3": {"r²SCAN+rVV10": [1.33, 1.33], "PBEsol": [1.38, 1.38], "LDA": [1.32, 1.32]}}, "soft_mode_along_a_b_c_per_cm": {"r²SCAN+rVV10": [128, 128, 90], "PBEsol": [126, 126, 85], "LDA": [130, 130, 89]}, "its_share_of_the_ions'_permittivity": {"r²SCAN+rVV10": [0.21, 0.21, 0.43], "PBEsol": [0.21, 0.21, 0.5], "LDA": [0.21, 0.21, 0.46]}, "the_cell's_lowest_and_highest_optical_vibration_per_cm": {"PBEsol": [76, 648]}, "gap_eV": {"r²SCAN+rVV10": 5.14, "PBEsol": 4.53, "LDA": 4.47, "HSE06": 6.59, "dielectric-dependent hybrid": 6.98}, "dielectric-dependent_hybrid's_share_of_exact_exchange": 0.215, "space_group": {"r²SCAN+rVV10": "Pnma", "PBEsol": "Pnma", "LDA": "Pnma"}, "a_b_c_A": {"r²SCAN+rVV10": [4.13, 4.13, 4.169], "PBEsol": [4.116, 4.116, 4.159], "LDA": [4.086, 4.086, 4.12]}, "angles_deg": {"r²SCAN+rVV10": [90.0, 90.0, 90.6], "PBEsol": [90.0, 90.0, 90.6], "LDA": [90.0, 90.0, 90.5]}, "volume_per_formula_unit_A3": {"r²SCAN+rVV10": 71.1, "PBEsol": 70.47, "LDA": 68.8}, "mean_polar_shift_of_Lu_along_a_b_c_A": {"r²SCAN+rVV10": [0.0, 0.0, 0.0], "PBEsol": [0.0, 0.0, 0.0], "LDA": [0.0, 0.0, 0.0]}, "mean_angle_at_the_anions_that_join_octahedra_deg": {"r²SCAN+rVV10": 143.2, "PBEsol": 142.5, "LDA": 142.7}, "as_a_film": {"normal_along_a_b_c": [0.58, 0.58, 0.57], "mean_stress_in_the_plane_GPa": {"r²SCAN+rVV10": -1.4, "PBEsol": -1.5, "LDA": -1.5}, "energy_over_the_stress-free_cell_meV_per_formula_unit": {"r²SCAN+rVV10": 10.0, "PBEsol": 9.8, "LDA": 10.6}}, "what_explains_them_in_r²SCAN+rVV10": {"by_element": {"La": {"mean_bond_A": 2.475, "shortest_bond_A": 2.371, "coordination": 5.7, "largest_shift_A": 0.28, "mean_PBEsol_born_charge_along_a_b_c_e": [4.3, 4.3, 3.81]}, "Lu": {"mean_bond_A": 2.183, "shortest_bond_A": 2.169, "coordination": 6.0, "largest_shift_A": 0.0, "mean_PBEsol_born_charge_along_a_b_c_e": [3.84, 3.84, 3.8]}, "O": {"largest_shift_A": 0.72, "mean_PBEsol_born_charge_along_a_b_c_e": [-2.71, -2.71, -2.54]}}, "framework's_bonds": {"ideal": 24, "lost": 0, "new": 0}, "valence_edge": {"over_the_mean_potential_at_the_oxygen_cores_eV": 121.38, "elements'_shares": {"O": 0.88, "Lu": 0.07, "La": 0.05}}, "conduction_edge": {"over_the_mean_potential_at_the_oxygen_cores_eV": 126.52, "elements'_shares": {"La": 0.69, "Lu": 0.28}}}, "changes": {"from": "perovskite LaLuO₃, stress-free", "1000 over the mean static permittivity": {"r²SCAN+rVV10": -0.6, "PBEsol": -0.3, "LDA": -0.6, "methods_agree_on_the_sign": "too close to tell"}, "the gap, in eV": {"r²SCAN+rVV10": 0.02, "PBEsol": 0.02, "LDA": 0.03, "HSE06": 0.0, "dielectric-dependent hybrid": 0.01, "methods_agree_on_the_sign": "too close to tell"}}, "wholly_in_r²SCAN+rVV10": {"method": "The same structure and force constants, with r²SCAN+rVV10's own optical permittivity and Born charges, from finite fields on a k-mesh of their own. In tests in PBEsol, such meshes made the optical permittivity 2 to 3% too low.", "static_permittivity_along_a_b_c": [26.8, 26.8, 34.1], "optical_permittivity_along_a_b_c": [4.33, 4.33, 4.15]}, "r²SCAN+rVV10_structure": {"cell_A": [[4.11, 4.11, 0.037], [4.15, -4.15, 0.0], [0.041, 0.041, -8.337]], "fractional_positions": {"La": "0.9869 0.9549 0.5000; 0.0131 0.0451 0.0000; 0.5131 0.4549 0.5000; 0.4869 0.5451 0.0000", "Lu": "0.0000 0.5000 0.7500; 0.0000 0.5000 0.2500; 0.5000 0.0000 0.7500; 0.5000 0.0000 0.2500", "O": "0.1154 0.5447 0.5000; 0.8846 0.4553 0.0000; 0.3024 0.3023 0.8121; 0.3846 0.0447 0.5000; 0.3024 0.3023 0.1879; 0.6154 0.9553 0.0000; 0.1976 0.8023 0.8121; 0.1976 0.8023 0.1879; 0.8024 0.1977 0.6879; 0.6976 0.6977 0.6879; 0.8024 0.1977 0.3121; 0.6976 0.6977 0.3121"}}, "run_times": ["a search with the learned potential PET-MAD, 2 runs (20 atoms): 63 to 116 s each on 16 vCPUs (AMD EPYC, Intel Xeon).", "PBEsol relaxation in VASP, 5 runs (20 atoms): 120 to 284 s each on 16 vCPUs (AMD EPYC, Intel Xeon).", "PBEsol forces on displaced atoms in VASP, 5 runs (20 atoms): 698 to 1,063 s each on 16 vCPUs (AMD EPYC, Intel Xeon).", "r²SCAN+rVV10 relaxation in VASP, 2 runs (20 atoms): 884 to 1,168 s each on 16 vCPUs (AMD EPYC, Intel Xeon).", "PBEsol permittivity and Born charges by perturbation theory in VASP, 3 runs (20 atoms): 560 to 794 s each on 16 vCPUs (AMD EPYC).", "r²SCAN+rVV10 forces on displaced atoms in VASP, 5 runs (20 atoms): 621 to 1,286 s each on 16 vCPUs (AMD EPYC, Intel Xeon).", "r²SCAN+rVV10 relaxation under constant forces in VASP (20 atoms): 999 s on 16 vCPUs (AMD EPYC).", "r²SCAN+rVV10 levels on a fine mesh in VASP (20 atoms): 390 s on 16 vCPUs (Intel Xeon).", "PBEsol relaxation under constant forces in VASP (20 atoms): 392 s on 16 vCPUs (AMD EPYC).", "PBEsol levels on a fine mesh in VASP, 3 runs (20 atoms): 178 to 315 s each on 16 vCPUs (AMD EPYC, Intel Xeon).", "LDA relaxation in VASP, 2 runs (20 atoms): 199 to 355 s each on 16 vCPUs (AMD EPYC).", "LDA forces on displaced atoms in VASP, 2 runs (20 atoms): 530 to 648 s each on 16 vCPUs (AMD EPYC, Intel Xeon).", "LDA permittivity and Born charges by perturbation theory in VASP (20 atoms): 508 s on 16 vCPUs (AMD EPYC).", "LDA relaxation under constant forces in VASP (20 atoms): 173 s on 16 vCPUs (AMD EPYC).", "LDA levels on a fine mesh in VASP (20 atoms): 195 s on 16 vCPUs (Intel Xeon).", "HSE06 single point in VASP, 2 runs (20 atoms): 431 to 566 s each on 32 vCPUs (AMD EPYC, Intel Xeon).", "dielectric-dependent hybrid single point in VASP (20 atoms): 575 s on 32 vCPUs (Intel Xeon).", "r²SCAN+rVV10 permittivity and Born charges in finite fields in VASP (20 atoms): 2,170 s on 32 vCPUs (AMD EPYC)."]}